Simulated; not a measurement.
{"formula": "AgIn2AsS2", "space_group": "I-4m2", "property": "point defect", "of": {"defect": "Sn on In's site"}, "method": {"name": "r²SCAN+rVV10 supercell at one k-point, searched from several starting structures in PBEsol, corrected for its size, and set against HSE06's band edges", "program": "VASP 6.6.1, with our DFT code for the band edges and the permittivity, and pydefect 0.10.1 for the correction"}, "notes": ["Charges from +1 to −1 were calculated, in a supercell of 54 atoms whose images lie 12.5 Å apart. There, at one mean-value k-point, away from Γ, VASP relaxed eleven defect structures with PBEsol, and then, with r²SCAN+rVV10, the best at each charge that the defect held. A relaxation stops, often at its first step in the second functional, once it is predicted to gain under 4 meV more in the first or 8 meV in the second, and that gain is counted. One that runs out of steps may have up to 50 meV left. The size correction (after Kumagai and Oba) uses a static permittivity of 9.9 to 12.2 by axis, from our DFT code's perturbation theory with r²SCAN. That functional gives this crystal a direct gap of only 0.28 eV, so the permittivity is a rough one, from a coarse k-mesh that avoids the points of high symmetry.", "The remaining notes are on the crystal's structure and ground state.", "r²SCAN+rVV10 puts Cu's and Ag's filled d levels too high, so such a compound's gap is typically 0.6 to 1.1 eV too narrow, and can close."], "caution": "Some of these results are doubtful; see the notes after them.", "values": {"host_band_gap_eV": 0.8, "stable_charges": [1, 0], "transition_levels": [{"charges": "+1/0", "above_valence_band_eV": 0.79, "below_conduction_band_eV": 0.01, "kind": "shallow donor"}], "formation_energy_with_fermi_level_at_valence_band_top_eV": {"+1": -0.33, "0": 0.46, "-1": 1.75}, "formation_energy_with_fermi_level_in_mid_gap_eV": 0.07, "growth_for_these_energies": {"favours_the_defect": "most", "chemical_potentials_from_elements_at_0_K_eV": {"Sn": -0.24, "In": -0.72}, "in_equilibrium_with": ["the phases into which the crystal would decompose, in its place", "elemental As", "solid InAs from the Materials Project", "solid SnAs₃ (structure by analogy)"]}}, "structure": {"cell": {"a": 4.153, "c": 17.762}, "sites": [["Ag", "2a", 0, 0, 0], ["In", "4e", 0, 0, 0.3378], ["As", "2c", 0, 0.5, 0.25], ["S", "4f", 0, 0.5, 0.5826]], "relaxed_in": "r²SCAN+rVV10", "starting_structure": "a calculated one, made by putting other elements into a structure from the Materials Project or the Crystallography Open Database and relaxing it with the learned potential PET-OMat"}, "ground_state": {"method": "r²SCAN+rVV10", "program": "our DFT code", "energy_above_hull_meV_per_atom": 54, "magnetic_order": "none"}, "notes_on_the_results": {"notes": ["Aligned by the mean electrostatic potential, HSE06's valence-band top lies 0.35 eV below r²SCAN+rVV10's, and its conduction-band bottom 0.22 eV above r²SCAN+rVV10's, whose gap is 0.23 eV with the supercell's settings. Unless it is said below, a deep level stays put while those edges move, so its depth changes by that edge's shift.", "The level (+1/0) is shallow: no deeper state of its electron was found by a search that began in PBEsol, and a hydrogen-like model with a calculated band mass of 0.093 free-electron masses binds it by under 0.01 eV. No negative state was found to be stable in the gap (though the crossing (+1/−1) lies only 0.24 eV inside the conduction band).", "At a charge of +1, it has 2 S at 2.47 Å and 2 As at 2.59 Å, where In had 2 S at 2.51 Å and 2 As at 2.60 Å.", "At a charge of −1 it or the atoms near it can rearrange, but the best such structure that was found misses being stable by 0.50 eV where it comes nearest: it has 2 S at 2.65 to 2.75 Å and 2 As at 2.79 to 2.87 Å, where In had 2 S at 2.51 Å and 2 As at 2.60 Å, and lies 0.8 Å off the site.", "These energies put the crystal 54 meV per atom above its competing phases of other formulas, so it is taken as level with them, which narrows the chemical potentials' range or fixes them.", "With the Fermi level less than 0.33 eV above the valence-band top its energy is below zero, so it would form until it had pushed the Fermi level back. No growth is in equilibrium with so unstable a crystal. Its own atoms' chemical potentials are on average 0.05 eV higher than those that are used, and one element's may be many times that, which would shift the formation energies, but not the levels.", "With so narrow a gap in r²SCAN the bands are far from parabolic, so the band mass is rough, and so is a shallow level's depth. Only the nearest neighbours are listed, so longer bonds may be left out."], "on_the_method": {"known_error": "Twenty donors' levels were 0.15 eV from measured ones on average, but the seven deeper than 0.1 eV were 0.4 off and the worst 1.4; formation energies were 0.5 eV off for Schottky and Frenkel pairs, nearly all in halides, and a like calculation of neutral oxygen vacancies was 0.8 eV off."}}, "run_times": {"this_property": ["Our DFT code, r²SCAN single point, 2 runs (6 atoms): 6 s (64 k-points) and 10 s (243 k-points) on 4 vCPUs (Intel Xeon).", "Our DFT code, r²SCAN single point with band energies, 3 runs (6 atoms, 144 k-points): from 9 s (bands at 3 k-points) to 32 s (bands at 87 k-points) on 4 vCPUs, summing to 57 s.", "Our DFT code, HSE06 single point, 2 runs (6 atoms, 147 k-points): 35 to 60 s each on 16 vCPUs (AMD EPYC).", "Our DFT code, HSE06 single point with band energies (6 atoms, 147 k-points, bands at 3 k-points): 84 s on 16 vCPUs (AMD EPYC).", "Our DFT code, r²SCAN single point with band energies (6 atoms, 147 k-points, bands at 4 k-points): 7 s on 4 vCPUs (AMD EPYC).", "Our DFT code, r²SCAN DFPT permittivity and Born charges with their ground state (6 atoms, 64 k-points): 3.4 min on 4 vCPUs (AMD EPYC).", "Our DFT code, r²SCAN DFPT Γ-point phonons with their ground state (6 atoms, 64 k-points): 12 min on 4 vCPUs (AMD EPYC).", "pydefect, finite-size charge corrections, 15 runs: 2 to 3 s each on 4 vCPUs (AMD EPYC), summing to 34 s.", "Its runs, timed or not, include those on the perfect crystal, and any on an element, but not those behind its hull of competing phases."]}}